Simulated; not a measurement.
{"formula": "HfTiAg2Ge4", "space_group": "P4mm", "property": "plasma frequency and Fermi velocity", "method": {"name": "r²SCAN", "program": "The DFT code and BoltzTraP2 26.3.1", "known_error": "In our tests on 28 metals, its plasma frequencies missed the measured ones by 13% in the median and were mostly too high, most of all in the magnets Fe and FeSn, at 1.7 and 2.6 times the measured."}, "notes": ["BoltzTraP2 interpolated the bands from 360 irreducible k-points. The sums over the Fermi surface are at 300 K, without spin–orbit coupling. The plasma frequency is Drude's, unscreened. All electrons are taken to have one mean free path λ, which isn't calculated. Correlations that make electrons heavier are left out."], "structure": {"cell": {"a": 3.809, "c": 9.454}, "sites": [["Hf", "1a", 0, 0, 0], ["Ti", "1b", 0.5, 0.5, 0.4421], ["Ag", "2c", 0.5, 0, 0.7153], ["Ge", "1a", 0, 0, 0.5067], ["Ge", "1b", 0.5, 0.5, 0.927], ["Ge", "2c", 0.5, 0, 0.2293]], "relaxed_in": "r²SCAN", "starting_structure": "a calculated one from the Open Quantum Materials Database"}, "values": {"plasma_frequency_eV": 3.99, "rms_fermi_velocity_1e5_m_per_s": 5.04, "resistivity_times_mean_free_path_1e-16_ohm_m2": 16.8, "lowest_plasma_frequency_eV": 3.42, "highest_plasma_frequency_eV": 4.24, "resistivity_times_mean_free_path_along_best_axis_1e-16_ohm_m2": 15.4, "resistivity_times_mean_free_path_along_worst_axis_1e-16_ohm_m2": 20.6}, "ground_state": {"method": "r²SCAN", "program": "dft", "energy_above_hull_meV_per_atom": 130, "magnetic_order": "none"}, "notes_on_the_results": {"notes": ["The plasma frequency is 4.24 eV in the ab plane and 3.42 along c, with a root mean square of 3.99. On their own k-mesh, these sums have 0.41 states per eV and atom at the Fermi level.", "The resistivity times λ is 15.4 × 10⁻¹⁶ Ω m² in the ab plane and 20.6 along c, with a harmonic mean of 16.8."]}, "run_times": {"this_property": ["r²SCAN single point with band energies, 2 runs (8 atoms, 300 k-points): 33 s (bands at 72 k-points) and 40 s (bands at 147 k-points) on 4 vCPUs (Intel Xeon).", "r²SCAN single point with band energies, 3 runs (8 atoms, 300 k-points): from 15 s to 33 s (both of those: bands at 320 k-points) on 16 vCPUs, summing to 65 s.", "BoltzTraP2, band interpolation and Boltzmann transport, 3 runs (8 atoms, 4 bands): from 4 s (72 irreducible k-points) to 6 s (360 irreducible k-points) on 4 vCPUs (AMD EPYC), summing to 14 s.", "Together these used 23 vCPU-minutes."]}}